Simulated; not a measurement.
{"formula": "Ba3Tb2P4S16", "space_group": "Pbcn", "property": "the gap and the moments in a hybrid functional", "method": {"name": "a hybrid functional, starting from the crystal as relaxed in r²SCAN", "program": "dft", "settings": {"hybrid": "B3LYP"}, "run_in": "B3LYP", "as_run": ["The DFT code calculated the crystal as relaxed in r²SCAN, with no atom moved, in B3LYP, which has 20% exact exchange at every range, with parameters fitted to molecules."], "in_general": "Bands and any moments are made self-consistent in the hybrid from the ground state's magnetic order, with atoms held and without spin–orbit coupling. The less a crystal screens, the more exact exchange it needs. In our tests against 125 nonmagnetic solids' measured gaps, HSE06 was mostly nearer where PBE0 gave under 5 eV, which averaged 0.5 too wide. PBE0 was nearer above. Beyond 6.5 eV both fell short. The DFT code gives the levels and the moments, and our own scripts find the band edges among them.", "caveats": ["The 4f electrons of Tb are held in the core, so these bands lack their levels, some of which may really lie inside a gap.", "Our PAW files hold the 4f electrons of Tb in the core, as those of a trivalent ion, so its 4f moments and levels are left out unless a method treats that shell by name."]}, "notes": ["The DFT code calculated the crystal as relaxed in r²SCAN, with no atom moved, in B3LYP, which has 20% exact exchange at every range, with parameters fitted to molecules.", "The 4f electrons of Tb are held in the core, so these bands lack their levels, some of which may really lie inside a gap."], "values": {"band_gap_by_B3LYP_in_eV": 3.78}, "structure": {"cell": {"a": 19.291, "b": 10.359, "c": 12.725}, "sites": [["Ba", "4c", 0, 0.1171, 0.25], ["Ba", "8d", 0.2272, 0.2107, 0.6082], ["Tb", "8d", 0.0735, 0.372, 0.8875], ["P", "8d", 0.1028, 0.4956, 0.1399], ["P", "8d", 0.131, 0.0625, 0.9515], ["S", "8d", 0.017, 0.388, 0.0996], ["S", "8d", 0.0322, 0.1192, 0.9147], ["S", "8d", 0.0688, 0.3204, 0.6691], ["S", "8d", 0.1467, 0.0695, 0.1119], ["S", "8d", 0.1498, 0.1151, 0.3943], ["S", "8d", 0.152, 0.4342, 0.2691], ["S", "8d", 0.1677, 0.4945, 0.5147], ["S", "8d", 0.1918, 0.2076, 0.8865]], "relaxed_in": "r²SCAN", "starting_structure": "a measured one from the Crystallography Open Database"}, "notes_on_the_results": {"notes": ["Band gap (B3LYP): 3.78 eV, indirect, from Γ to a point near k = (0.06, 0.19, 0.21). At their nearest, the two edges' k-points lie 0.16 Å⁻¹ apart. The least direct gap is 3.80 eV, at a point near k = (0, 0, 0.17). r²SCAN's own gap is 2.73 eV, and its least direct gap is 2.74 eV. Here k is in the reciprocal axes of the conventional cell."]}, "run_times": {"this_calculation": ["B3LYP single point with band energies (100 atoms, 2 k-points, bands at 2 k-points): 2.6 h on 32 vCPUs (Intel Xeon)."]}}